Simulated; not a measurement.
{"material": "amorphous SiO₂/largely crystalline HfO₂ with an oxide layer of P, at 3.6×10¹⁴ cations/cm²", "family": "thinner and thicker dipole layers between amorphous silica and largely crystalline hafnia", "design": {"dopant": "P", "codopant": null, "share": 50, "cations": 4}, "added_cations_1e14_per_cm2": {"P": 3.63}, "method": "Learned potentials made this structure. NEP89 quenched the two films, and PET-MAD relaxed them, and then, with every mass set to 25 u, melted the middle of the stack at 5000 K, held it at 3200 K for 4.5 ps, cooled it to 1400 K in 9 ps and then to 100 K, and relaxed it. r²SCAN at 500 eV (PAW, Γ point, dipole correction) then relaxed it for up to 12 steps, towards 0.12 eV/Å. Atoms tagged 0 stayed where the potentials put them, and those tagged 2 moved as one body. The undoped stacks' and crystalline oxides' values were calculated beforehand in the DFT code, with the same PAW files. A threshold shift is the vacuum step of a blank, which is the same stack with a layer of HfO₂, less this stack's. In trials with P alone, at eight cations a cell, no chain of bonds joined the silica to the hafnia in 3 of 16 cells. The shift of such a cell is that of two separate faces with the oxide between them, and not of a bonded gate stack. The blank's layer has as many cations as this one. What HSE06 adds to the blank is taken from a blank with eight. No cell was tested for whether bonds still join the silica to the hafnia.", "check_against_measurements": "At this dose the method failed its check. With La, Al and Y, mean shifts from the blank were 0.165 V off, where predicting no shift gives 0.166, though the three came out in the measured order. From the stack with no layer, which wasn't the check's zero, they were 0.05 V off. The measured values were interpolated or scaled from other doses, and the other elements and quantities are unchecked at this one. No measured shift was compared for P.", "limits": "There is no silicon channel, gate metal or fixed charge, and the layer was put at the interface by hand. The potentials have no explicit long-range electrostatics. PET-MAD's energies favour large dipoles more than r²SCAN's do, so it probably exaggerates differences between layers. The slab's free faces can set its gap. The melt's height is fixed by an assumed volume for each oxide, which the added thickness mostly repeats.", "note": "This is one small glass. Its step scatters from glass to glass by 0.6 to 1.2 V, depending on the layer, so only the mean of many is a prediction. A state's shares are as the DFT code divides it among the atoms, and another division would give other shares.", "zero_of_the_shifts": "The blank only adds HfO₂ to HfO₂, which should shift nothing, yet its vacuum step lies 0.21 ± 0.05 V from that of the stack with no layer, for an unknown cause. So the zero of these shifts is unsure by about that much, and those from the blank were mostly more negative than the measured ones.", "threshold_shift_of_all_cells_V": {"mean": -0.43, "standard_error": 0.091, "cells": 123, "mean_from_the_stack_with_no_layer": -0.207}, "r2SCAN": {"vacuum_step_hafnia_less_silica_eV": -0.35, "slab_gap_eV": 3.761, "highest_filled_state_shares": {"Si": 0.0, "O": 0.96, "Hf": 0.04, "P": 0.0}, "lowest_empty_state_shares": {"Si": 0.0, "O": 0.42, "Hf": 0.58, "P": 0.0}, "threshold_shift_V": -0.661, "largest_force_left_eV_per_angstrom": 0.11, "dopants": {"P": {"effective_coordination_number": 3.95, "oxygen_bond_angstrom": 1.537, "share_of_its_oxygens_on_Si": 0.0, "share_of_its_oxygens_on_Hf": 1.0}}, "Si_O_Si_bridges": 47, "oxygens_on_one_Si": 2, "O_O_bonds": 0}, "structure_from_the_learned_potentials": {"cell_angstrom": [10.5, 10.5, 28.0], "elements": "Si O Si Si Si O O O O Si O O Si O O O O O Si O O Si O O Si Si O Si O Si O O O O Si O O Si O Si O O O Si Si O Si Si Si O Si O O O Si O O O O O O O O Si O O O O O Si O O Hf O Hf O O O O O O Hf O O O Hf Hf O Hf O O Hf Hf Hf O O Hf O Hf O O Hf Hf Hf O Hf O O O Hf O O Hf Hf Hf O O O O O O Hf O O Hf O O O O O O O O O O Hf O O Hf Hf O O O O O P P O P O O O O P O O O O", "tags": "00001001110001000001110011011001110110111000011011000011100110111100100022121212221221212222211121112112212222112212212112211122222111111211111111111111111111", "positions_angstrom": [[8.664, 9.329, 5.998], [10.185, 8.838, 5.937], [7.684, 6.596, 5.851], [7.259, 2.282, 8.277], [7.782, 8.691, 11.397], [2.057, 10.131, 5.919], [5.978, 1.662, 7.483], [2.662, 5.414, 10.889], [4.277, 7.319, 11.679], [2.809, 2.386, 8.817], [9.453, 3.037, 5.004], [3.985, 9.291, 7.394], [4.941, 5.082, 6.024], [10.135, 10.474, 9.331], [10.035, 4.465, 7.253], [1.264, 8.725, 7.982], [8.048, 9.364, 7.518], [1.68, 3.224, 8.05], [7.469, 8.053, 8.317], [3.627, 9.695, 12.385], [3.57, 7.284, 9.186], [2.068, 9.893, 11.939], [6.226, 5.941, 5.508], [8.746, 0.332, 5.387], [5.284, 4.353, 8.929], [3.903, 6.331, 10.465], [8.416, 2.32, 7.161], [9.07, 0.739, 10.318], [4.178, 3.186, 9.068], [5.539, 1.998, 5.937], [4.389, 0.881, 5.667], [0.428, 6.194, 12.068], [0.075, 8.014, 10.223], [7.865, 1.416, 9.49], [3.386, 0.126, 6.708], [2.202, 1.972, 10.239], [0.434, 4.919, 9.698], [2.026, 5.938, 5.871], [8.377, 10.18, 11.338], [4.776, 8.852, 11.564], [6.768, 3.714, 8.856], [6.88, 1.986, 5.014], [7.811, 8.13, 5.25], [4.512, 8.522, 8.695], [0.859, 4.606, 8.167], [9.774, 1.66, 11.422], [2.101, 2.361, 11.781], [1.22, 8.806, 6.361], [1.116, 5.041, 11.164], [5.164, 5.361, 10.182], [9.922, 4.499, 5.624], [8.8, 5.603, 5.229], [1.813, 5.718, 7.472], [5.887, 7.891, 8.176], [10.457, 7.72, 11.824], [1.089, 3.632, 11.98], [6.314, 8.855, 12.061], [4.932, 5.23, 7.627], [3.539, 5.602, 5.406], [1.98, 9.747, 10.327], [1.595, 0.897, 12.467], [0.9, 5.006, 5.108], [4.792, 9.414, 10.03], [0.725, 9.259, 9.402], [7.77, 8.072, 9.897], [8.889, 7.848, 12.255], [4.967, 3.49, 5.713], [1.839, 7.519, 5.618], [0.939, 8.857, 12.538], [8.409, 1.913, 5.59], [7.998, 6.759, 7.465], [3.024, 1.074, 7.952], [6.253, 5.279, 21.47], [7.364, 3.529, 21.18], [6.248, 1.14, 16.531], [10.086, 0.027, 20.982], [1.367, 1.727, 19.267], [7.695, 1.78, 22.994], [3.016, 2.711, 15.099], [4.886, 1.777, 22.946], [10.085, 3.522, 20.978], [3.588, 0.026, 22.569], [5.145, 7.493, 17.006], [2.116, 0.026, 21.177], [7.366, 0.031, 21.18], [10.456, 7.171, 18.86], [1.001, 1.776, 21.459], [6.268, 5.392, 19.335], [1.003, 8.776, 21.462], [2.444, 8.778, 22.992], [2.443, 1.779, 22.985], [8.84, 3.527, 22.567], [1.002, 5.275, 21.46], [8.092, 9.994, 19.06], [1.799, 1.045, 16.492], [6.378, 8.951, 19.326], [6.253, 8.781, 21.468], [3.122, 4.163, 18.467], [6.64, 7.142, 18.418], [7.721, 1.592, 19.055], [4.837, 0.029, 20.986], [3.878, 8.913, 16.41], [1.245, 3.615, 18.579], [8.84, 0.029, 22.569], [7.697, 5.278, 22.996], [1.293, 0.002, 18.204], [10.138, 1.778, 22.938], [4.887, 5.278, 22.945], [2.115, 7.026, 21.178], [6.25, 1.78, 21.469], [4.641, 5.417, 14.304], [1.162, 3.472, 16.564], [3.589, 7.026, 22.57], [3.586, 3.526, 22.569], [8.29, 8.689, 15.5], [10.083, 7.026, 20.978], [4.886, 8.776, 22.942], [6.818, 7.877, 14.606], [2.444, 5.276, 22.991], [2.142, 8.263, 15.443], [9.679, 0.681, 18.086], [8.842, 7.027, 22.57], [7.696, 8.783, 22.996], [0.209, 9.221, 16.805], [5.014, 3.936, 18.502], [0.702, 5.375, 19.342], [4.835, 7.027, 20.985], [10.138, 5.275, 22.935], [4.835, 3.527, 20.986], [2.116, 3.528, 21.174], [10.138, 8.772, 22.938], [7.729, 6.898, 16.784], [0.798, 6.826, 17.018], [7.458, 9.943, 17.049], [3.515, 2.816, 12.355], [6.168, 6.116, 15.46], [0.887, 8.806, 19.346], [7.365, 7.03, 21.185], [9.769, 1.191, 13.392], [4.429, 3.548, 13.917], [3.056, 9.645, 17.943], [5.598, 4.81, 16.873], [8.121, 2.099, 16.655], [9.623, 3.236, 18.308], [4.939, 10.386, 15.739], [8.824, 2.016, 18.011], [0.728, 7.992, 16.004], [8.882, 10.25, 14.336], [1.65, 2.329, 15.683], [8.395, 2.564, 13.747], [7.503, 4.702, 14.707], [6.244, 3.578, 12.824], [6.112, 2.551, 14.94], [7.163, 3.388, 14.024], [5.298, 2.052, 17.92], [10.115, 7.727, 14.985], [0.607, 2.097, 14.578], [8.671, 8.048, 18.844]]}, "structure_after_r2SCAN": {"cell_angstrom": [10.5, 10.5, 28.0], "elements": "Si O Si Si Si O O O O Si O O Si O O O O O Si O O Si O O Si Si O Si O Si O O O O Si O O Si O Si O O O Si Si O Si Si Si O Si O O O Si O O O O O O O O Si O O O O O Si O O Hf O Hf O O O O O O Hf O O O Hf Hf O Hf O O Hf Hf Hf O O Hf O Hf O O Hf Hf Hf O Hf O O O Hf O O Hf Hf Hf O O O O O O Hf O O Hf O O O O O O O O O O Hf O O Hf Hf O O O O O P P O P O O O O P O O O O", "tags": "00001001110001000001110011011001110110111000011011000011100110111100100022121212221221212222211121112112212222112212212112211122222111111211111111111111111111", "positions_angstrom": [[8.664, 9.329, 5.998], [10.185, 8.838, 5.937], [7.684, 6.596, 5.851], [7.259, 2.282, 8.277], [7.785, 8.629, 11.371], [2.057, 10.131, 5.919], [5.978, 1.662, 7.483], [2.652, 5.366, 10.804], [4.168, 7.318, 11.662], [2.831, 2.399, 8.814], [9.453, 3.037, 5.004], [3.985, 9.291, 7.394], [4.941, 5.082, 6.024], [10.133, 10.479, 9.35], [10.035, 4.465, 7.253], [1.264, 8.725, 7.982], [8.048, 9.364, 7.518], [1.68, 3.224, 8.05], [7.469, 8.053, 8.317], [3.679, 9.726, 12.37], [3.556, 7.288, 9.158], [2.118, 9.942, 11.932], [6.226, 5.941, 5.508], [8.746, 0.332, 5.387], [5.299, 4.366, 8.926], [3.875, 6.325, 10.432], [8.416, 2.32, 7.161], [9.05, 0.719, 10.353], [4.206, 3.19, 9.026], [5.539, 1.998, 5.937], [4.389, 0.881, 5.667], [0.477, 6.212, 12.059], [0.133, 8.022, 10.218], [7.909, 1.49, 9.507], [3.386, 0.126, 6.708], [2.327, 2.027, 10.286], [0.404, 4.896, 9.696], [2.026, 5.938, 5.871], [8.207, 10.147, 11.2], [4.78, 8.815, 11.564], [6.777, 3.728, 8.83], [6.88, 1.986, 5.014], [7.811, 8.13, 5.25], [4.512, 8.522, 8.695], [0.859, 4.606, 8.167], [9.786, 1.551, 11.505], [2.242, 2.437, 11.827], [1.22, 8.806, 6.361], [1.111, 5.033, 11.152], [5.164, 5.377, 10.178], [9.922, 4.499, 5.624], [8.8, 5.603, 5.229], [1.813, 5.718, 7.472], [5.887, 7.891, 8.176], [10.518, 7.749, 11.819], [1.113, 3.624, 11.983], [6.312, 8.68, 12.053], [4.932, 5.23, 7.627], [3.539, 5.602, 5.406], [2.001, 9.81, 10.317], [1.717, 0.964, 12.492], [0.9, 5.006, 5.108], [4.814, 9.394, 10.033], [0.745, 9.288, 9.407], [7.797, 7.966, 9.886], [8.954, 7.894, 12.247], [4.967, 3.49, 5.713], [1.839, 7.519, 5.618], [1.014, 8.879, 12.517], [8.409, 1.913, 5.59], [7.998, 6.759, 7.465], [3.024, 1.074, 7.952], [6.643, 5.595, 21.564], [7.755, 3.845, 21.273], [6.622, 1.458, 16.654], [10.476, 0.342, 21.076], [1.732, 2.042, 19.364], [8.085, 2.096, 23.087], [3.354, 2.985, 15.215], [5.276, 2.092, 23.039], [10.475, 3.838, 21.071], [3.979, 0.342, 22.662], [5.458, 7.821, 17.059], [2.507, 0.341, 21.27], [7.756, 0.347, 21.274], [10.83, 7.471, 18.965], [1.391, 2.092, 21.552], [6.623, 5.709, 19.429], [1.393, 9.092, 21.555], [2.835, 9.093, 23.085], [2.834, 2.095, 23.078], [9.231, 3.842, 22.66], [1.393, 5.591, 21.554], [8.462, 10.263, 19.133], [2.173, 1.295, 16.593], [6.762, 9.235, 19.415], [6.644, 9.096, 21.562], [3.451, 4.453, 18.53], [6.961, 7.432, 18.471], [8.03, 1.843, 19.016], [5.227, 0.345, 21.079], [4.211, 9.251, 16.475], [1.57, 3.917, 18.672], [9.23, 0.344, 22.662], [8.087, 5.593, 23.089], [1.691, 0.3, 18.339], [10.529, 2.093, 23.032], [5.277, 5.594, 23.038], [2.505, 7.342, 21.271], [6.641, 2.095, 21.563], [4.912, 5.599, 14.38], [1.467, 3.7, 16.659], [3.979, 7.341, 22.663], [3.977, 3.842, 22.662], [8.572, 8.937, 15.595], [10.474, 7.341, 21.072], [5.277, 9.092, 23.035], [7.094, 8.167, 14.674], [2.834, 5.592, 23.084], [2.474, 8.579, 15.51], [10.069, 0.974, 18.172], [9.233, 7.342, 22.663], [8.087, 9.098, 23.089], [0.6, 9.546, 16.915], [5.342, 4.255, 18.62], [1.082, 5.686, 19.432], [5.226, 7.343, 21.079], [10.529, 5.59, 23.028], [5.226, 3.842, 21.08], [2.506, 3.844, 21.267], [10.529, 9.088, 23.031], [8.025, 7.173, 16.817], [1.153, 7.138, 17.106], [7.813, 10.211, 17.126], [3.609, 2.974, 12.446], [6.428, 6.395, 15.516], [1.26, 9.105, 19.443], [7.755, 7.346, 21.279], [10.031, 1.461, 13.497], [4.683, 3.753, 13.928], [3.444, 9.925, 18.052], [5.937, 5.168, 17.001], [8.545, 2.357, 16.655], [9.938, 3.517, 18.403], [5.302, 10.728, 15.848], [9.196, 2.28, 18.038], [1.07, 8.314, 16.107], [9.17, 10.516, 14.389], [1.986, 2.571, 15.78], [8.688, 2.878, 13.807], [7.739, 5.01, 14.688], [6.502, 3.764, 12.859], [6.416, 2.839, 15.029], [7.426, 3.659, 14.072], [5.638, 2.397, 17.995], [10.435, 8.043, 15.11], [0.98, 2.303, 14.649], [9.036, 8.319, 18.855]]}, "run_times": ["melt and quench of 2 cells with the learned potential PET-MAD, 64 runs (158 atoms): 2,179 to 6,415 s each on 4 vCPUs (AMD EPYC, Intel Xeon).", "r²SCAN relaxation, 128 runs (158 atoms): 103 to 735 s each on 16 vCPUs (AMD EPYC, Intel Xeon).", "HSE06 single point, 4 runs (158 atoms): 361 to 470 s each on 16 vCPUs (AMD EPYC)."]}